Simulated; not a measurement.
{"formula": "Zn4OF6", "space_group": "P4_2/nmc", "property": "electric field gradients and quadrupole couplings", "method": {"name": "r²SCAN", "program": "dft", "known_error": "In our tests on 74 crystals, 83 quadrupole couplings of various elements lay typically 10% from the measured ones, and within 25% four times in five, though small ones can be far off."}, "notes": ["The gradients are for atoms at rest. Vzz is the tensor's principal value of largest size. A coupling is the size of eQVzz/h, for the isotope's tabulated quadrupole moment Q (Stone, IAEA, INDC(NDS)-0833, 2021). A site's number counts its element's sites in the structure's order.", "The remaining notes are on the crystal's structure and ground state.", "The gap of a halide in r²SCAN is typically 25 to 35% too narrow, by our tests."], "caution": "The crystal's structure or ground state is in some doubt; see the notes after the results.", "values": {"sites": {"Zn": {"Vzz_1e21_V_per_m2": -9.14, "asymmetry": 0.27, "Vzz_axis": "along its bonds to F and O", "isotope": "67Zn", "quadrupole_coupling_size_MHz": 27.0, "highest_NQR_line_MHz": 7.98}, "O": {"Vzz_1e21_V_per_m2": -1.08, "asymmetry": 0.0, "isotope": "17O", "quadrupole_coupling_size_MHz": 0.669, "highest_NQR_line_MHz": 0.201}, "F1": {"Vzz_1e21_V_per_m2": 6.93, "asymmetry": 0.18}, "F2": {"Vzz_1e21_V_per_m2": -3.4, "asymmetry": 0.54}}}, "structure": {"origin_choice": 2, "cell": {"a": 6.864, "c": 5.067}, "sites": [["Zn", "8g", 0.25, 0.5067, 0.0523], ["O", "2a", 0.75, 0.25, 0.75], ["F", "4d", 0.25, 0.25, 0.3989], ["F", "8f", 0.5427, 0.4573, 0.25]], "relaxed_in": "r²SCAN", "starting_structure": "a guess, made by putting other elements into another crystal's structure, and relaxing or resizing it with learned potentials"}, "ground_state": {"method": "r²SCAN", "program": "dft", "energy_above_hull_meV_per_atom": 41, "magnetic_order": "none"}, "notes_on_the_results": {"notes": ["The remaining notes are on the crystal's structure and ground state.", "Learned potentials relaxed some other structures of this formula and put them higher, and DFT didn't calculate them, so one may still be lower."]}, "run_times": {"this_property": ["r²SCAN single point with electric field gradients (22 atoms, 160 k-points): 16 s on 4 vCPUs (AMD EPYC)."]}}